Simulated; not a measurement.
{"formula": "Cr5Te4Se4", "space_group": "C2/m", "property": "electric field gradients and quadrupole couplings", "method": {"name": "r²SCAN", "program": "dft", "known_error": "In our tests on 74 crystals, none a known magnet or with a U, 83 quadrupole couplings lay typically 10% from the measured ones, but small ones can be far off, and in four salts with nearly degenerate d orbitals Fe's Mössbauer splittings were mostly 1.6 to 3 times too large."}, "notes": ["The gradients are for atoms at rest. Vzz is the tensor's principal value of largest size. A coupling is the size of eQVzz/h, for the isotope's tabulated quadrupole moment Q (Stone, IAEA, INDC(NDS)-0833, 2021). A site's number counts its element's sites in the structure's order.", "Spin–orbit coupling is left out, which can move the gradients at and beside Te. In our tests it moved some heavy elements' by next to nothing, and Bi's in Bi₂Se₃ by over half.", "The gradients are those of the magnetic state, whose order, uneven filling of the orbitals or slight distortion can give a site a gradient or an asymmetry that the structure's symmetry forbids. Where it makes a site's atoms differ, the largest is given. An NQR line leaves out the hyperfine field of that order, which would split it.", "The remaining notes are on the crystal's structure and ground state.", "Without a U, r²SCAN can turn an insulating sulfide or selenide with moments into a metal, as r²SCAN did GaV₄S₈ in our tests, though most such metals had no gap in HSE06 either.", "r²SCAN can give a metal moments that are too large, or that the real one lacks, and can choose the wrong order.", "r²SCAN's large moments on Cr made several metals' volumes over 5% too large in our tests."], "caution": "Some of these results are doubtful; see the notes after them.", "values": {"sites": {"Cr1": {"Vzz_1e21_V_per_m2": -1.1, "asymmetry": 0.03, "Vzz_axis": "at 26° to its shortest bond (to Se)", "isotope": "53Cr", "quadrupole_coupling_size_MHz": 3.98, "highest_NQR_line_MHz": 1.99}, "Cr2": {"Vzz_1e21_V_per_m2": 1.83, "asymmetry": 0.51, "Vzz_axis": "towards a neighbouring Te", "isotope": "53Cr", "quadrupole_coupling_size_MHz": 6.62, "highest_NQR_line_MHz": 3.45}, "Cr3": {"Vzz_1e21_V_per_m2": -2.12, "asymmetry": 0.08, "Vzz_axis": "towards a neighbouring Se", "isotope": "53Cr", "quadrupole_coupling_size_MHz": 7.7, "highest_NQR_line_MHz": 3.86}, "Te": {"Vzz_1e21_V_per_m2": 9.75, "asymmetry": 0.76}, "Se1": {"Vzz_1e21_V_per_m2": 7.54, "asymmetry": 0.11}, "Se2": {"Vzz_1e21_V_per_m2": -3.43, "asymmetry": 0.48}}}, "structure": {"cell": {"a": 12.339, "b": 7.608, "c": 8.438, "beta": 129.86}, "sites": [["Cr", "2a", 0, 0, 0], ["Cr", "4h", 0, 0.2642, 0.5], ["Cr", "4i", 0.265, 0, 0.0112], ["Te", "8j", 0.2112, 0.2498, 0.1932], ["Se", "4i", -0.0008, 0, 0.3012], ["Se", "4i", 0.4823, 0, 0.6859]], "relaxed_in": "r²SCAN", "starting_structure": "a calculated one from the Open Quantum Materials Database"}, "ground_state": {"method": "r²SCAN", "program": "dft", "energy_above_hull_meV_per_atom": 25, "magnetic_order": "ferromagnetic"}, "notes_on_the_results": {"notes": ["At Cr1, a coarser mesh of k-points changes the gradient by 6%.", "By Löwdin's projections, Cr1's d orbitals hold 4.86 electrons, and dxy + dx²−y² − (dxz + dyz)/2 − dz² is +0.02, with z along the axis of Vzz; Cr2's d orbitals hold 4.78 electrons, and dxy + dx²−y² − (dxz + dyz)/2 − dz² is −0.03, with z along the axis of Vzz; Cr3's d orbitals hold 4.87 electrons, and dxy + dx²−y² − (dxz + dyz)/2 − dz² is +0.06, with z along the axis of Vzz. These counts move charge from anions to cations, so they compare only between sites with like neighbours, and to about 0.03 electron. A positive imbalance makes Vzz more positive, but uneven p orbitals, which aren't counted, often outweigh it.", "At Te, Se1 and Se2, a coarser mesh of k-points may change the gradient by up to a quarter, or by 0.04 × 10²¹ V/m² where it is small."]}, "run_times": {"this_property": ["r²SCAN single point with electric field gradients, 2 runs (13 atoms, spin-polarised): 69 s (294 k-points) and 2.2 min (648 k-points) on 16 vCPUs (AMD EPYC).", "r²SCAN single point (13 atoms, 360 k-points, spin-polarised): 87 s on 16 vCPUs (AMD EPYC).", "Together these used 76 vCPU-minutes."]}}